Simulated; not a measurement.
{"formula": "BaAl2", "space_group": "Fd-3m", "property": "electric field gradients and quadrupole couplings", "method": {"name": "r²SCAN", "program": "dft", "known_error": "In our tests on 74 crystals, 83 quadrupole couplings of various elements lay typically 10% from the measured ones, and within 25% four times in five, though small ones can be far off."}, "notes": ["The gradients are for atoms at rest. Vzz is the tensor's principal value of largest size. A coupling is the size of eQVzz/h, for the isotope's tabulated quadrupole moment Q (Stone, IAEA, INDC(NDS)-0833, 2021).", "The remaining notes are on the crystal's structure and ground state.", "A real form can lie above another if it is made at high pressure or temperature. DFT can also misrank two forms, as r²SCAN puts rutile above anatase, and hcp Co above bcc."], "caution": "The crystal's structure or ground state is in some doubt; see the notes after the results.", "structure": {"origin_choice": 2, "cell": {"a": 8.505}, "sites": [["Ba", "8a", 0.125, 0.125, 0.125], ["Al", "16d", 0.5, 0.5, 0.5]], "relaxed_in": "r²SCAN", "starting_structure": "a calculated one from the Materials Project"}, "values": {"sites": {"Ba": {"Vzz_1e21_V_per_m2": 0.0}, "Al": {"Vzz_1e21_V_per_m2": 0.93, "asymmetry": 0.0, "Vzz_axis": "along ⟨111⟩", "isotope": "27Al", "quadrupole_coupling_size_MHz": 3.3, "highest_NQR_line_MHz": 0.989}}}, "ground_state": {"method": "r²SCAN", "program": "dft", "energy_above_hull_meV_per_atom": 59, "magnetic_order": "none"}, "notes_on_the_results": {"notes": ["Among the atoms of Al, Vzz lies along 4 different directions.", "By Löwdin's projections, Al's p orbital along the axis of Vzz holds 0.62 electrons, and the two across it 0.71 each on average. These counts move charge from anions to cations, so they compare only between sites with like neighbours, and to about 0.03 electron. In our tests an imbalance of under 0.2 electron followed the gradient poorly.", "The remaining notes are on the crystal's structure and ground state.", "Another structure of this formula, one built by analogy with a form of SrAl₂, in space group P4/nmm, lies 54 meV per atom below the crystal."]}, "run_times": {"this_property": ["r²SCAN single point with electric field gradients, 2 runs (6 atoms): 5 s (11×11×11 k-mesh) and 8 s (14×14×14 k-mesh) on 4 vCPUs (AMD EPYC).", "r²SCAN single point (6 atoms, 8×8×8 k-mesh): 4 s on 4 vCPUs (AMD EPYC).", "Together these used 68 vCPU-seconds."]}}